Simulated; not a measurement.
{"formula": "Bi2AsS2", "space_group": "C2/m", "property": "electronic permittivity and Born charges", "method": {"name": "HSE06 perturbation theory, with the ions held, on the structure from r²SCAN+rVV10", "program": "dft", "known_error": "In our tests of HSE06 on 19 crystals without moments, the electronic permittivity was typically 2% from the measured one, and at worst 35% too low."}, "notes": ["The structure's stability wasn't tested in HSE06.", "The remaining notes are on the crystal's structure and ground state.", "Without spin–orbit coupling, the gap in r²SCAN+rVV10 of a compound of Pb, Bi or Po can be far wider than the real one, as it is in PbTe and Bi₂Te₃.", "With spin–orbit coupling a gap in r²SCAN+rVV10 is usually too narrow, so it needn't be nearer the real one than the gap without."], "caution": "Some of these results are doubtful; see the notes after them.", "values": {"electronic_permittivity": null, "refractive_index": null, "principal_refractive_indices": null, "birefringence": null, "reflectance_below_the_gap": null, "electronic_polarisability_Å3_per_formula_unit": null, "electronic_permittivity_tensor": null, "born_charges_e": null}, "structure": {"cell": {"a": 10.841, "b": 4.057, "c": 12.699, "beta": 112.94}, "sites": [["Bi", "4i", 0.087, 0, 0.3975], ["Bi", "4i", 0.2736, 0, 0.8331], ["As", "4i", 0.1152, 0, 0.0088], ["S", "4i", 0.3317, 0, 0.4211], ["S", "4i", 0.4737, 0, 0.7634]], "relaxed_in": "r²SCAN+rVV10", "starting_structure": "a calculated one, made by putting other elements into a structure from the Materials Project or the Crystallography Open Database and relaxing it with the learned potential PET-OMat"}, "ground_state": {"method": "r²SCAN+rVV10", "program": "dft", "energy_above_hull_meV_per_atom": 15, "magnetic_order": "none"}, "notes_on_the_results": {"notes": ["The numbers that follow are only as calculated, and are too unsure to count as results. The response to a field didn't converge with the k-points of our usual mesh, and no finer one was run.", "Electronic permittivity ε∞, with the ions held: 14.43 along b, and from 11.72 to 12.84 in the plane of a and c, with a mean of 12.99. Well below the gap and above the vibrations, the mean gives a refractive index of 3.605, and the birefringence is 0.375. Light that passes straight through the layers has indices of 3.543 and 3.798, which differ by 0.255.", "Born charges in e, as means over directions: Bi1 +5.15 (principal values +3.34, +5.38 and +6.74), Bi2 +2.88 (principal values +1.51, +2.30 and +4.83), As −0.98 (principal values −1.35, −1.15 and −0.43), S1 −3.45 (principal values −3.72, −3.69 and −2.95), S2 −3.60 (principal values −4.36, −4.21 and −2.24).", "Where the gap without exact exchange is narrow or closed, as it is here, HSE06's electronic permittivity can be far off.", "Spin–orbit coupling closes the gap in r²SCAN+rVV10, so these values, which leave it out, may be far off."]}, "run_times": {"this_property": ["HSE06 single point (10 atoms, 36 k-points): 17 s on 16 vCPUs (AMD EPYC).", "HSE06 DFPT permittivity and Born charges with their ground state (10 atoms, 36 k-points): 22 min on 32 vCPUs (AMD EPYC).", "Together these used 12 vCPU-hours."]}}